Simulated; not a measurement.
{"formula": "Eu2SiN3", "space_group": "Cmce", "property": "plasma frequency and Fermi velocity", "method": {"name": "r²SCAN", "program": "The DFT code and BoltzTraP2 26.3.1", "known_error": "In our tests on 28 metals, its plasma frequencies missed the measured ones by 13% in the median and were mostly too high, most of all in the magnets Fe and FeSn, at 1.7 and 2.6 times the measured."}, "notes": ["BoltzTraP2 interpolated the bands from 2037 irreducible k-points. The sums over the Fermi surface are at 300 K, without spin–orbit coupling. The plasma frequency is Drude's, unscreened. All electrons are taken to have one mean free path λ, which isn't calculated. Correlations that make electrons heavier are left out.", "r²SCAN puts europium's filled 4f states too high, so the real crystal may be a semiconductor, with no Fermi surface.", "These are the figures of the magnetic order that is given, and can change much with that order.", "The remaining notes are on the crystal's structure and ground state.", "r²SCAN can make the volume of a compound of divalent Eu 5% too small.", "r²SCAN can choose the wrong magnetic order in a metal."], "caution": "The crystal's structure or ground state is in some doubt; see the notes after the results.", "values": {"plasma_frequency_eV": 1.0, "rms_fermi_velocity_1e5_m_per_s": 0.79, "resistivity_times_mean_free_path_1e-16_ohm_m2": 42.4, "lowest_plasma_frequency_eV": 0.7, "highest_plasma_frequency_eV": 1.4, "resistivity_times_mean_free_path_along_best_axis_1e-16_ohm_m2": 23.2, "resistivity_times_mean_free_path_along_worst_axis_1e-16_ohm_m2": 80.4, "spin_polarisation_of_current_percent": 100}, "structure": {"cell": {"a": 5.419, "b": 10.607, "c": 11.642}, "sites": [["Eu", "8f", 0, 0.0516, 0.1439], ["Eu", "8f", 0, 0.1408, 0.5757], ["Si", "8f", 0, 0.2429, 0.3353], ["N", "8e", 0.25, 0.2801, 0.25], ["N", "8f", 0, 0.0808, 0.3665], ["N", "8f", 0, 0.1587, 0.9551]], "relaxed_in": "r²SCAN", "starting_structure": "a measured one from the Crystallography Open Database"}, "ground_state": {"method": "r²SCAN", "program": "dft", "energy_above_hull_meV_per_atom": 0, "magnetic_order": "ferromagnetic"}, "notes_on_the_results": {"notes": ["The plasma frequency is 1.40 eV along a, 0.74 along b and 0.70 along c, with a root mean square of 1.00.", "The resistivity times λ is 23.2 × 10⁻¹⁶ Ω m² along a, 65.8 along b and 80.4 along c, with a harmonic mean of 42.4.", "The mean plasma frequency is 1.00 eV for the majority spin and 0.00 eV for the minority spin, which add in squares. In these sums the two spins have 0.86 and 0.00 states per eV and atom. With one relaxation time, the current's spin polarisation is 100%, in favour of the majority spin.", "The remaining notes are on the crystal's structure and ground state.", "Its Eu has a moment of about 6 μB, which marks it as trivalent, or nearly so. The real trivalent ion has no moment in its ground state, since its orbital moment, which is left out here, cancels its spin. r²SCAN also puts its one empty majority-spin 4f level at or just above the Fermi level, which closes any real gap or makes it far too narrow.", "r²SCAN puts europium's filled 4f states too high, which often closes a gap, and then makes its magnetic order unreliable. In that functional the crystal's electrons nearly fill whole bands, so the real one may well be a semiconductor."]}, "run_times": {"this_property": ["r²SCAN single point with band energies, 24 runs (24 atoms, 384 k-points, spin-polarised): from 2.3 min (bands at 59 k-points) to 5.8 min (bands at 129 k-points) on 16 vCPUs (AMD EPYC), summing to 1.7 h.", "BoltzTraP2, band interpolation and Boltzmann transport, 5 runs (24 atoms, 32 bands): from 5 s (59 irreducible k-points) to 32 s (2,037 irreducible k-points) on 4 vCPUs, summing to 61 s.", "Together these used 27 vCPU-hours."]}}